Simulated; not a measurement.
{"formula": "SiS2", "space_group": "P2_1/c", "property": "point defect", "of": {"defect": "interstitial S"}, "method": {"name": "HSE06 supercell at one k-point, with the atoms held where r²SCAN+rVV10 left them after a search in PBEsol, and corrected for its size", "program": "VASP 6.6.1, with our DFT code for the band gap and the permittivities, and pydefect 0.10.1 for the correction", "known_error": "This sort of defect wasn't checked systematically, but donors' levels deeper than 0.1 eV were 0.3 eV from measured ones on average, and anion vacancies' 0.5 eV."}, "notes": ["Charges from +2 to −2 were calculated, in a supercell of 48 atoms whose images lie 10.8 Å apart. There, at one mean-value k-point, away from Γ, VASP relaxed 19 defect structures with PBEsol, and then, with r²SCAN+rVV10, the best at each charge that the defect held. A relaxation stops, often at its first step in the second functional, once it is predicted to gain under 4 meV more in the first or 8 meV in the second, and that gain is counted. One that runs out of steps may have up to 50 meV left. The size correction (after Kumagai and Oba) uses a static permittivity of 4.1 to 6.7 by axis.", "VASP then ran HSE06 on six of the defect's structures and on the perfect cell, with the atoms held. Those are the states that were stable in r²SCAN or might become so, and the hybrid hasn't tested any other charge. The valence-band top is the perfect cell's highest level, moved by r²SCAN's step from its k-point to the true top, and the gap of 4.1 eV is HSE06's by our DFT code.", "Each charge's spin was chosen in PBEsol, at a k-point that splits degenerate levels, so a higher one may be the true one. Only its likeliest places were calculated, so a lower one may have been missed. Only the nearest neighbours are listed, so longer bonds may be left out.", "The remaining notes are on the crystal's structure and ground state.", "The gap in r²SCAN+rVV10 is typically 20 to 30% too narrow, by our tests."], "caution": "Some of these results are doubtful; see the notes after them.", "structure": {"cell": {"a": 6.192, "b": 7.814, "c": 5.843, "beta": 103.78}, "sites": [["Si", "4e", 0.1223, 0.1352, 0.1171], ["S", "4e", 0.2286, 0.6065, 0.5115], ["S", "4e", 0.2521, 0.1412, 0.4903]], "relaxed_in": "r²SCAN+rVV10", "starting_structure": "a calculated one from the Materials Project"}, "values": {"host_band_gap_eV": 4.08, "stable_charges": [1, 0, -2], "transition_levels": [{"charges": "+1/0", "above_valence_band_eV": 0.63, "below_conduction_band_eV": 3.45}, {"charges": "0/-2", "above_valence_band_eV": 3.49, "below_conduction_band_eV": 0.59}]}, "ground_state": {"method": "r²SCAN+rVV10", "program": "our DFT code", "energy_above_hull_meV_per_atom": 0, "magnetic_order": "none"}, "notes_on_the_results": {"notes": ["As the Fermi level rises through the gap, the defect's charge goes from +1 to 0, then −2. (+1/0) lies 0.63 eV above the valence-band top and 3.45 eV below the conduction-band bottom. (0/−2) lies 3.49 eV above the valence-band top and 0.59 eV below the conduction-band bottom. It takes more than one electron at once (negative U), and there the charge −1 lies 0.38 eV higher.", "Counting from the valence-band top, the study from r²SCAN+rVV10's energies, in the same gap, has (+1/0) at 0.79 eV; (0/−2) at 3.43 eV.", "At a charge of −2, it has 2 Si at 2.11 to 2.14 Å, and 2 S atoms have moved 0.8 to 1.1 Å away from it. At a charge of 0, it has 1 S at 2.04 Å and 1 Si at 2.11 Å, and one S atom has moved 1.1 Å away from it. At a charge of +1, with one unpaired electron and 72% of the atoms' spin on two S, it has 1 S at 1.99 Å and 1 Si at 2.19 Å, and one S atom has moved 1.0 Å away from it.", "At a charge of −2 at least one starting structure didn't settle, or rearranged the whole cell, and is left out.", "HSE06 often makes so wide a gap too narrow, by a few tenths of an eV or, in the widest, by over 2 eV, so levels may lie further from one edge or both than is given, and one just inside the true gap may be missed."]}, "run_times": {"this_property": ["Our DFT code, r²SCAN single point, 2 runs (12 atoms): 7 s (36 k-points) and 8 s (150 k-points) on 4 vCPUs.", "Our DFT code, r²SCAN single point with band energies, 3 runs (12 atoms): from 8 s (36 k-points, bands at 20 k-points) to 20 s (36 k-points, bands at 109 k-points) on 4 vCPUs (Intel Xeon), summing to 38 s.", "Our DFT code, HSE06 single point with band energies (12 atoms, 20 k-points, bands at 5 k-points): 48 s on 16 vCPUs (AMD EPYC).", "Our DFT code, r²SCAN DFPT Γ-point phonons, permittivity and Born charges with their ground state (12 atoms, 36 k-points, further k-points of its own for the field's response): 50 s on 4 vCPUs (Intel Xeon 6975P-C).", "pydefect, finite-size charge corrections, 29 runs: 2 to 3 s each on 4 vCPUs, summing to 72 s.", "Its runs, timed or not, include those on the perfect crystal, and the semilocal search for the defect's structures."]}}